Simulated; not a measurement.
{"formula": "Rb3TeO3F3", "space_group": "R3", "property": "spin–orbit splittings at the band edges", "method": {"name": "r²SCAN with spin–orbit coupling", "program": "dft", "known_error": "In our tests on 11 semiconductors with no atom heavier than tellurium, r²SCAN's split-off energies were typically 5% under the measured ones (in Carrier and Wei, arXiv:cond-mat/0403409), while its gaps are usually too narrow, and its spin splittings have had only one test against measurement (Sakano et al., arXiv:1205.3005)."}, "notes": ["The bands, and so the gap, were made self-consistent with spin–orbit coupling, with no atom moved.", "The remaining notes are on the crystal's structure and ground state.", "The gap in r²SCAN is typically 20 to 30% too narrow, by our tests."], "values": {"r²SCAN_gap_without_the_coupling_eV": 3.51, "r²SCAN_gap_with_the_coupling_eV": 3.51, "valence_top_at": "Γ", "conduction_bottom_at": "Γ", "valence_spin_splitting_meV": 0, "valence_spin_splitting_coefficient_α_eV_Å": "under 0.05", "conduction_spin_splitting_meV": 0, "conduction_spin_splitting_coefficient_α_eV_Å": "under 0.05"}, "structure": {"cell": {"a": 6.51, "c": 15.574}, "sites": [["Rb", "3a", 0, 0, 0], ["Rb", "3a", 0, 0, 0.2403], ["Rb", "3a", 0, 0, 0.4968], ["Te", "3a", 0, 0, 0.7537], ["O", "9b", 0.0477, 0.4659, 0.4711], ["F", "9b", 0.1547, 0.7396, 0.3303]], "relaxed_in": "r²SCAN", "starting_structure": "a calculated one from the Open Quantum Materials Database"}, "ground_state": {"method": "r²SCAN", "program": "dft", "energy_above_hull_meV_per_atom": 0, "magnetic_order": "none"}, "notes_on_the_results": {"notes": ["Without the coupling, the valence edge at Γ has three levels within 163 meV. With it, the second pair of levels there lies 155 meV lower than the first, and the third 171 meV lower. The closest fit to one threefold level has a split-off energy of 23 meV. That doesn't count as a value, since unrelated levels can fit so small an energy by chance.", "Without the coupling, the conduction edge isn't a threefold level that lies clear of the other bands, so it gets no split-off energy.", "Spins at the valence edge: the band's two branches lie within 1 meV of each other. Near Γ they have no splitting that is linear in k, or one with a coefficient under 0.05 eV Å. The fit gives about 0.006, which is too small to be resolved here.", "Spins at the conduction edge: the band's two branches lie within 1 meV of each other. Near Γ they have no splitting that is linear in k, or one with a coefficient under 0.05 eV Å. The fit gives about 0.038, which is too small to be resolved here."]}, "run_times": {"this_property": ["r²SCAN+SOC single point with band energies (10 atoms, 4×4×4 k-mesh, with a search for the band edges over many further k-points): 30 s on 16 vCPUs (Intel Xeon)."]}}